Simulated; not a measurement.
{"formula": "MoO(AsF6)F3", "space_group": "P2_1/c", "property": "spin–orbit splittings at the band edges", "method": {"name": "r²SCAN with spin–orbit coupling", "program": "dft", "known_error": "In our tests on 11 semiconductors with no atom heavier than tellurium, r²SCAN's split-off energies were typically 5% under the measured ones (in Carrier and Wei, arXiv:cond-mat/0403409), while its gaps are usually too narrow, and its spin splittings have had only one test against measurement (Sakano et al., arXiv:1205.3005)."}, "notes": ["The bands, and so the gap, were made self-consistent with spin–orbit coupling, with no atom moved.", "The crystal has an inversion, which with time reversal keeps every level twofold, so no band's spins are split.", "Coordinates of k are in the reciprocal axes of the conventional cell.", "The remaining notes are on the crystal's structure and ground state.", "In a wide-gap oxide of Ti, V, Nb, Ta, Mo or W, the gap in r²SCAN+rVV10 is typically 0 to 15% below the measured edge of absorption, by our tests."], "structure": {"cell": {"a": 7.089, "b": 9.907, "c": 11.312, "beta": 126.25}, "sites": [["Mo", "4e", 0.0223, 0.1849, 0.1647], ["As", "4e", 0.3931, 0.0102, 0.6897], ["O", "4e", 0.2434, 0.746, 0.4196], ["F", "4e", 0.0133, 0.5134, 0.2979], ["F", "4e", 0.0325, 0.142, 0.0118], ["F", "4e", 0.173, 0.2507, 0.3496], ["F", "4e", 0.1683, 0.1391, 0.6498], ["F", "4e", 0.1918, 0.6111, 0.1505], ["F", "4e", 0.2826, 0.0179, 0.5089], ["F", "4e", 0.4039, 0.115, 0.2793], ["F", "4e", 0.4182, 0.6385, 0.7718], ["F", "4e", 0.4917, 0.0088, 0.8691]], "relaxed_in": "r²SCAN+rVV10", "starting_structure": "a guess, made by putting other elements into another crystal's structure, and relaxing or resizing it with learned potentials"}, "values": {"r²SCAN_gap_without_the_coupling_eV": 3.98, "r²SCAN_gap_with_the_coupling_eV": 3.98, "valence_top_at": "zone-boundary point k = (0.5, 0, 0)", "conduction_bottom_at": "Γ", "valence_spin_splitting_meV": 0, "valence_spin_splitting_coefficient_α_eV_Å": 0, "conduction_spin_splitting_meV": 0, "conduction_spin_splitting_coefficient_α_eV_Å": 0}, "ground_state": {"method": "r²SCAN+rVV10", "program": "dft", "energy_above_hull_meV_per_atom": 0, "magnetic_order": "none"}, "notes_on_the_results": {"notes": ["Without the coupling, neither edge is a threefold level that lies clear of the other bands, so no split-off energy is given."]}, "run_times": {"this_property": ["r²SCAN single point, 2 runs (48 atoms): 10 s (16 k-points) and 29 s (72 k-points) on 16 vCPUs (AMD EPYC).", "r²SCAN single point with band energies, 2 runs (48 atoms, 16 k-points): 26 s (bands at 22 k-points) and 35 s (bands at 69 k-points) on 16 vCPUs (AMD EPYC).", "r²SCAN+SOC single point with band energies (48 atoms, 16 k-points, with a search for the band edges over many further k-points): 44 s on 16 vCPUs (AMD EPYC).", "Together these used 38 vCPU-minutes."]}}